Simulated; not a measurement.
{"formula": "Ta12O29(PO4)", "space_group": "C2", "property": "relaxed structure and formation energy", "method": {"name": "r²SCAN", "program": "dft", "known_error": "On oxides and halides in our tests, it missed measured formation enthalpies by 0.07 eV per atom and volumes by 1% on average. Its competing phases and elements may have used any of our builds. Put on one zero, their energies agreed within 0.13 meV per atom in nine of ten, but about one magnetic run in fifty ended in another state."}, "notes": ["A learned potential took the relaxation's first steps, and DFT finished it. No distortion of lower symmetry was looked for, except any that an order of spins or orbitals brings, so the crystal may be unstable against one.", "The values with spin–orbit coupling rest on a further run, with no atom moved and the spins started along c. All the others leave it out.", "The hull is built from a list of measured and predicted phases of these elements, in the same method. Most of those were relaxed by a learned potential and then loosely by DFT, which in a few left the potential's cell as it was.", "In our tests the cohesive energies of 22 transition metals missed by 0.4 eV per atom on average, and a compound carries its elements' errors in proportion.", "The states at the Fermi level are averaged over about 0.1 eV.", "A label such as Ta1 counts that element's sites, in the structure's order.", "The formation energy is relative to bcc Ta, black P (measured enthalpies usually start from red P or else from white P, which lies higher) and O₂ molecules.", "Our list of phases has no other structure of this formula, so none was compared.", "Without a U, r²SCAN can turn an insulating oxide or halide with moments into a metal.", "r²SCAN can give a metal moments that are too large, or that the real one lacks, and can choose the wrong order."], "caution": "Some of these results are doubtful; see the notes after them.", "values": {"formation_energy_eV_per_atom": -2.997, "energy_above_hull_meV_per_atom": 25, "cohesive_energy_eV_per_atom": 7.18, "band_gap_eV": 0.0, "states_at_fermi_level_per_eV_per_atom": 0.18, "unenhanced_sommerfeld_coefficient_mJ_per_K2_per_mol_of_atoms": 0.43, "density_g_per_cm3": 7.26, "volume_Å3_per_atom": 13.58, "magnetic_order": "ferromagnetic", "kind_of_order_is_decided_in_this_method": false, "net_moment_μB_per_formula_unit": 0.86, "formation_energy_with_spin_orbit_eV_per_atom": -2.993, "band_gap_with_spin_orbit_eV": 0.0, "states_at_fermi_level_with_spin_orbit_per_eV_per_atom": 0.18, "dimensions_of_bonding": 3, "is_polar": true, "nearest_neighbours_Å": {"P–O": 1.54, "Ta–O": 1.81}, "neighbours": {"Ta1, Ta3, Ta4 and Ta6": "6 O at 1.81 to 2.26 Å [TaO₆ octahedron, uneven bonds, angles 74 to 106°]", "Ta2": "6 O at 1.92 to 2.00 Å [TaO₆ octahedron]", "Ta5": "6 O (5 at 1.83 to 1.99 and 1 at 2.24 Å) [TaO₆ octahedron, uneven bonds, angles 75 to 105°]", "P": "4 O at 1.54 Å", "O1, O2, O7, O9, O11, O12, O13, O14 and O15": "2 Ta at 1.82 to 2.03 Å (172 to 180° apart)", "O3 and O6": "1 P at 1.54 Å and 1 Ta at 2.04 to 2.06 Å (P–O–Ta 141°)", "O4": "2 Ta at 1.81 and 2.05 Å (178° apart)", "O5, O16 and O17": "3 Ta (2 at 1.98 to 2.00 and 1 at 2.24 to 2.26 Å, the nearest two 149 to 150° apart)", "O8 and O10": "3 Ta at 1.96 to 2.24 Å"}, "shortest_distances_of_other_pairs_Å": {"Ta–Ta": 3.35}, "lowest_mixture_of_other_formulas": [{"formula": "Ta9O21(PO4)", "space_group": "I-4", "share_of_atoms": 0.761, "formation_energy_eV_per_atom": -3.044, "structure_is_from": "the Materials Project"}, {"formula": "Ta2O5", "space_group": "C2/c", "share_of_atoms": 0.228, "formation_energy_eV_per_atom": -3.09, "structure_is_by_analogy": true}, {"formula": "O2", "space_group": "C2/m", "share_of_atoms": 0.011, "formation_energy_eV_per_atom": -0.028, "structure_is_from": "the Materials Project"}], "energy_above_that_mixture_meV_per_atom": 25}, "structure": {"cell": {"a": 22.115, "b": 3.844, "c": 17.607, "beta": 123.43}, "sites": [["Ta", "4c", 0.0415, 0.0031, 0.2907], ["Ta", "4c", 0.0842, 0.0078, 0.6241], ["Ta", "4c", 0.1251, 0.0144, 0.9572], ["Ta", "4c", 0.1246, 0.5087, 0.2177], ["Ta", "4c", 0.2088, 1, 0.5367], ["Ta", "4c", 0.2497, 0.0196, 0.8698], ["P", "2a", 0, 0.2626, 0], ["O", "2b", 0, 0.0089, 0.5], ["O", "4c", 0.022, 0.0056, 0.6729], ["O", "4c", 0.0331, 0.4789, 0.0876], ["O", "4c", 0.046, 0.0052, 0.842], ["O", "4c", 0.052, 0.5027, 0.2699], ["O", "4c", 0.0618, 0.044, 0.0082], ["O", "4c", 0.0833, 0.5078, 0.6223], ["O", "4c", 0.1045, 1.0007, 0.2255], ["O", "4c", 0.1262, 0.999, 0.408], ["O", "4c", 0.1468, 0.5226, 0.992], ["O", "4c", 0.1497, 0.0048, 0.5793], ["O", "4c", 0.1718, 0.0126, 0.7516], ["O", "4c", 0.1819, 0.5199, 0.1731], ["O", "4c", 0.1934, 0.0289, 0.9214], ["O", "4c", 0.2029, 0.4933, 0.342], ["O", "4c", 0.2235, 0.4988, 0.5221], ["O", "4c", 0.2247, 0.0211, 0.1007]], "relaxed_in": "r²SCAN", "before_relaxation": {"source": "a guess, made by putting other elements into another crystal's structure, and relaxing or resizing it with learned potentials", "space_group": "C2", "cell": {"a": 22.155, "b": 3.828, "c": 17.629, "beta": 123.43}, "sites": [["Ta", "4c", 0.0418, 0, 0.2913], ["Ta", "4c", 0.0822, 0.0078, 0.6212], ["Ta", "4c", 0.1249, 0.0133, 0.9569], ["Ta", "4c", 0.1248, 0.5056, 0.2176], ["Ta", "4c", 0.2087, 0.9975, 0.5368], ["Ta", "4c", 0.2487, 0.0184, 0.8685], ["P", "2a", 0, 0.2615, 0], ["O", "2b", 0, 0.0117, 0.5], ["O", "4c", 0.0198, 0.0021, 0.6704], ["O", "4c", 0.0333, 0.4771, 0.0876], ["O", "4c", 0.0462, 0.0043, 0.841], ["O", "4c", 0.0522, 0.5004, 0.2697], ["O", "4c", 0.0618, 0.0421, 0.0079], ["O", "4c", 0.089, 0.5075, 0.6305], ["O", "4c", 0.1043, 0.9982, 0.2246], ["O", "4c", 0.1276, 0.9977, 0.4072], ["O", "4c", 0.1458, 0.5219, 0.9907], ["O", "4c", 0.1492, 0.003, 0.578], ["O", "4c", 0.1717, 0.0132, 0.7527], ["O", "4c", 0.1823, 0.5183, 0.1735], ["O", "4c", 0.1935, 0.0273, 0.9222], ["O", "4c", 0.203, 0.4916, 0.342], ["O", "4c", 0.2234, 0.497, 0.5222], ["O", "4c", 0.2241, 0.0202, 0.1002]]}}, "notes_on_the_results": {"notes": ["Through their 6 O, Ta1, Ta5 and Ta6 each share edges with 2 Ta, and corners with 5 Ta (Ta–O–Ta 149 to 179°). Through its 6 O, Ta2 shares corners with 6 Ta (Ta–O–Ta 176 to 180°). Through their 6 O, Ta3 and Ta4 each share edges with 2 Ta, and corners with 4 Ta (Ta–O–Ta 149 to 178°) and 1 P. Through its 4 O, P shares corners with 4 Ta.", "The relaxed crystal is itself among the listed phases, one built by analogy with a form of Ta₁₂MoO₃₃.", "The magnetic order is undecided, since the lowest states are too close to rank with confidence.", "Its Fermi level lies about 0.4 eV below a gap of about 2.8 eV, with 1 hole between them for every 46 atoms. A functional without exact exchange, or a high symmetry, can spread out a carrier that the real crystal traps."]}, "run_times": {"relaxation_and_ground_state": ["The learned potential PET-MAD, first guess at the structure, which DFT may not use (46 atoms): 20 s on 4 vCPUs (AMD EPYC).", "r²SCAN single point, 21 runs: from 21 s (46 atoms, 48 k-points, light settings) to 5.1 min (92 atoms, 150 k-points, spin-polarised) on 16 vCPUs (AMD EPYC), summing to 27 min.", "r²SCAN relaxation, 2 runs (46 atoms, 80 k-points, 8 steps): 98 s and 3.1 min (spin-polarised) on 16 vCPUs (AMD EPYC).", "r²SCAN single point (92 atoms, 24 k-points, spin-polarised, light settings): 6.1 min on 16 vCPUs (AMD EPYC).", "r²SCAN single point with band energies, 3 runs (46 atoms, 300 k-points, spin-polarised): from 4.5 min (bands at 131 k-points) to 5.1 min (bands at 11 k-points) on 16 vCPUs (AMD EPYC), summing to 14 min.", "r²SCAN single point with density of states (46 atoms, 48 k-points, 384-point k-mesh for the density of states, spin-polarised): 3.7 min on 16 vCPUs (AMD EPYC).", "r²SCAN+SOC single point with density of states (46 atoms, 48 k-points, 384-point k-mesh for the density of states): 7.3 min on 16 vCPUs (AMD EPYC).", "Together these used 17 vCPU-hours."]}}